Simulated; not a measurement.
{"formula": "Cd3(BO3)2", "space_group": "P-1", "property": "Bader charges", "method": {"name": "r²SCAN, with Bader's analysis of the density", "program": "our DFT code", "known_error": "In our tests on over 100 crystals, our DFT code's and VASP's mean charges of an element differed by 0.01 e in the median, and by about 0.3 e at most, in perchlorates, where our DFT code's match a calculation with all the electrons."}, "notes": ["A Bader charge is not an oxidation state: in a salt it's usually smaller, and in an alloy it also counts how the atoms share the space.", "Our own script averages the atoms' charges, and gives any maximum of the density on a bond between two like atoms of a non-metal or metalloid to those atoms.", "The remaining notes are on the crystal's structure and ground state.", "The gap of an oxide of Zn, Cd, In or tetravalent Sn in r²SCAN is often half the real one."], "values": {"mean_charges_e": {"Cd": 1.37, "B": 2.4, "O": -1.49}, "mean_basin_volumes_Å3": {"Cd": 15.3, "B": 1.6, "O": 14.3}}, "structure": {"cell": {"a": 6.132, "b": 6.172, "c": 7.45, "alpha": 76.35, "beta": 80.67, "gamma": 82.35}, "sites": [["Cd", "2i", 0.1253, 0.2394, 0.4984], ["Cd", "2i", 0.2292, 0.0644, 0.059], ["Cd", "2i", 0.3678, 0.5565, 0.7944], ["B", "2i", 0.1204, 0.5651, 0.1386], ["B", "2i", 0.4118, 0.832, 0.3728], ["O", "2i", 0.0376, 0.4703, 0.7055], ["O", "2i", 0.1086, 0.756, 0.9967], ["O", "2i", 0.1921, 0.9267, 0.3821], ["O", "2i", 0.2937, 0.4026, 0.1154], ["O", "2i", 0.4775, 0.1733, 0.8036], ["O", "2i", 0.4879, 0.2565, 0.4722]], "relaxed_in": "r²SCAN", "starting_structure": "a calculated one from the Materials Project"}, "ground_state": {"method": "r²SCAN", "program": "our DFT code", "energy_above_hull_meV_per_atom": 0, "magnetic_order": "none"}, "run_times": {"this_property": ["Our DFT code, r²SCAN single point with Bader charges (22 atoms, 144 k-points): 19 s on 16 vCPUs (AMD EPYC)."]}}